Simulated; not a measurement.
{"formula": "Hf4Ni4Si7", "space_group": "I4/mmm", "property": "Bader charges", "method": {"name": "r²SCAN, with Bader's analysis of the density", "program": "our DFT code", "known_error": "In our tests on over 100 crystals, our DFT code's and VASP's mean charges of an element differed by 0.01 e in the median, and by about 0.3 e at most, in perchlorates, where our DFT code's match a calculation with all the electrons."}, "notes": ["Sites are numbered by element in the order of the structure's list, and are given only where an element's atoms differ by 0.05 e or more.", "A Bader charge is not an oxidation state: in a salt it's usually smaller, and in an alloy it also counts how the atoms share the space.", "Our own script averages the atoms' charges, and gives any maximum of the density on a bond between two like atoms of a non-metal or metalloid to those atoms.", "Electrons between the atoms, as in an electride, count as an atom's unless the density has a maximum there.", "The values leave out spin–orbit coupling."], "values": {"mean_charges_e": {"Hf": 1.42, "Ni": -0.59, "Si": -0.47}, "charges_of_unlike_sites_e": {"Si1": -1.48, "Si2": -0.69, "Si3": 0.14, "Si4": -0.37}, "mean_basin_volumes_Å3": {"Hf": 13.6, "Ni": 12.1, "Si": 15.1}}, "structure": {"cell": {"a": 12.81, "c": 5.072}, "sites": [["Hf", "8h", 0.3631, 0.3631, 0], ["Hf", "8i", 0.1949, 0, 0], ["Ni", "16k", 0.1471, 0.6471, 0.25], ["Si", "4e", 0, 0, 0.2499], ["Si", "8h", 0.2092, 0.2092, 0], ["Si", "8i", 0.4087, 0, 0], ["Si", "8j", 0.2024, 0.5, 0]], "relaxed_in": "r²SCAN", "starting_structure": "a calculated one from the Materials Project"}, "ground_state": {"method": "r²SCAN", "program": "our DFT code", "energy_above_hull_meV_per_atom": 11, "magnetic_order": "none"}, "run_times": {"this_property": ["Our DFT code, r²SCAN single point with Bader charges (30 atoms, 320 k-points): 49 s on 16 vCPUs (AMD EPYC)."]}}